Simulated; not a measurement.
{"formula": "Li2Cu2TiS4", "space_group": "I-42m", "property": "refractive index and optical absorption", "method": {"name": "r²SCAN by independent particles, moved to HSE06's gap, without excitons, local fields, phonons or spin–orbit coupling", "program": "dft", "known_error": "In our tests on 54 crystals with direct gaps over 1.2 eV, it missed the refractive index measured below the gap by 3% on average, while Abbe numbers were about a quarter too high, and absorption near the edge was often only half the measured."}, "notes": ["The onsets share the error of HSE06's gap. In our tests on nine compounds of Cu with an early transition metal, HSE06 was usually too wide, by 0.3 eV on average, and in two such oxides of Ag it was within 0.25.", "Coordinates of k are in the reciprocal axes of the conventional cell.", "The remaining notes are on the crystal's structure and ground state.", "r²SCAN puts Cu's and Ag's filled d levels too high, so such a compound's gap is typically 0.6 to 1.1 eV too narrow, and can close."], "values": {"refractive_index_at_long_wavelengths": 2.36, "electronic_permittivity": 5.55, "refractive_index_at_589_nm": 2.54, "refractive_index_at_589_nm_by_polarisation": {"across c": 2.62, "along c": 2.35}, "birefringence_at_long_wavelengths": 0.211, "birefringence_at_589_nm": 0.278, "abbe_number": 8.8, "onset_of_direct_absorption_at_1_per_μm_eV": 3.18, "onset_above_band_gap_eV": 0.45, "onset_of_direct_absorption_at_10_per_μm_eV": 3.29, "direct_absorption_at_589_nm_per_μm": 0, "efficiency_of_an_ideal_solar_cell_0.5_μm_thick_by_direct_absorption_percent": 2.9}, "structure": {"cell": {"a": 5.501, "c": 11.268}, "sites": [["Li", "4e", 0, 0, 0.2677], ["Cu", "4c", 0, 0.5, 0], ["Ti", "2a", 0, 0, 0], ["S", "8i", 0.2379, 0.2379, 0.1153]], "relaxed_in": "r²SCAN", "starting_structure": "a calculated one, made by putting other elements into a structure from the Materials Project or the Crystallography Open Database and relaxing it with the learned potential PET-OMat"}, "ground_state": {"method": "r²SCAN", "program": "dft", "energy_above_hull_meV_per_atom": 3, "magnetic_order": "none"}, "notes_on_the_results": {"notes": ["Every transition is moved up by 0.92 eV, which makes the least direct gap 2.91 eV, as in HSE06. The band gap in HSE06 is 2.73 eV, and without phonons nothing is absorbed between the two.", "The transition across r²SCAN's least direct gap, at the zone-boundary point k = (0.5, 0.5, 0), is forbidden or nearly so: its Kane energy 2|p|²/m is under 0.01 eV. The first transition at that point whose mean Kane energy is 1 eV or more lies 2.34 eV higher.", "The polarisations' onsets lie close together: their spread, from where one reaches 1 per μm to where all do, is 0.04 eV.", "Up to 10 eV, the mean ε₂, smoothed by 0.1 eV, has peaks of 7.4 at 3.7 eV, 6.6 at 4.6 eV, 6.1 at 6.8 eV and 6.5 at 9.4 eV.", "Sunlight (AM1.5G) offers 3.7 mA/cm² above the band gap of 2.73 eV, of which a film 500 nm thick on a mirror, with no reflection at its front, absorbs 1.3 by direct transitions. With only the radiative loss of a perfect absorber with that gap, a film's efficiency would be 2.9%."]}, "run_times": {"this_property": ["HSE06 single point with band energies (9 atoms, 75 k-points, bands at 7 k-points): 19 s on 16 vCPUs (AMD EPYC).", "r²SCAN single point with independent-particle optics (9 atoms, 5×5×5 k-mesh, 79 bands, k·p interpolation between the k-points): 33 s on 4 vCPUs (AMD EPYC).", "r²SCAN single point with independent-particle optics (9 atoms, 5×5×5 k-mesh, 1 k-point for the optics, 20 empty bands): 13 s on 4 vCPUs (AMD EPYC).", "Together these used 8.1 vCPU-minutes."]}}